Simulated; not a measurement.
{"formula": "La5NiTe2", "space_group": "Pbam", "property": "magnetic moments under pressure", "method": {"name": "r²SCAN+rVV10, from cells of slightly less and more volume with the shape and atoms relaxed, at 0 K", "program": "dft", "known_error": "In our tests of r²SCAN on three strongly magnetic metals, the net moment's fall with pressure was within 12% of the measured one in two of them, but three times too small in YFe₂, and in 29 crystals whose d ln m/d ln V was 1 or more, another meta-GGA found no magnetic order in half, and typically differed by a factor of two in the rest."}, "notes": ["The values leave out spin–orbit coupling."], "caution": "Some of these results are doubtful; see the notes after them.", "structure": {"cell": {"a": 8.155, "b": 12.764, "c": 4.653}, "sites": [["La", "2a", 0, 0, 0], ["La", "4g", 0.1138, 0.3084, 0], ["La", "4h", 0.2061, 0.5583, 0.5], ["Ni", "2c", 0, 0.5, 0], ["Te", "4h", 0.0957, 0.8221, 0.5]], "relaxed_in": "r²SCAN+rVV10", "starting_structure": "a calculated one from the Alexandria database"}, "values": {"log_moment_slope_with_log_volume": null, "hydrostatic_bulk_modulus_GPa": 47.5}, "ground_state": {"method": "r²SCAN+rVV10", "program": "dft", "energy_above_hull_meV_per_atom": 18, "magnetic_order": "ferromagnetic", "kind_of_order_is_decided_in_this_method": false}, "notes_on_the_results": {"notes": ["With 2% less and more volume (steps of 0.02 in ln V), and the shape and atoms relaxed, in the same magnetic order, the pressure changes by +0.99 and −0.91 GPa, which is a bulk modulus of 47.5 GPa. Each 1% of volume changes a by 0.62%, b by 0.30% and c by 0.08%.", "The integral of the spin density's size, which is 0.25 μB per atom, changes by −5.05% when squeezed and by +2.68% when stretched. Those make no single slope, as where the spin state changes. The squeezed side alone gives a d ln m/d ln V of 2.52 and the stretched side 1.34, and neither counts as a result.", "The remaining notes are on the crystal's structure and ground state.", "The magnetic order is undecided, since the lowest states are too close to rank with confidence. DFT often gives a metal weak moments that the real one lacks, so this one's may not be real."]}, "run_times": {"this_property": ["r²SCAN+rVV10 relaxation in a fixed cell, 8 runs (16 atoms, 180 k-points, spin-polarised): from 2.8 min (3 steps) to 6.5 min (4 steps) on 16 vCPUs (Intel Xeon), summing to 36 min."]}}